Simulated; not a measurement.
{"formula": "Fe4NiGe2", "space_group": "R-3m", "property": "plasma frequency and Fermi velocity", "method": {"name": "r²SCAN", "program": "The DFT code and BoltzTraP2 26.3.1", "known_error": "In our tests on 28 metals, its plasma frequencies missed the measured ones by 13% in the median and were mostly too high, most of all in the magnets Fe and FeSn, at 1.7 and 2.6 times the measured."}, "notes": ["BoltzTraP2 interpolated the bands from 264 irreducible k-points. The sums over the Fermi surface are at 300 K, without spin–orbit coupling. The plasma frequency is Drude's, unscreened. All electrons are taken to have one mean free path λ, which isn't calculated. Correlations that make electrons heavier are left out.", "These are the figures of the magnetic order that is given, and can change much with that order.", "The remaining notes are on the crystal's structure and ground state.", "r²SCAN puts the magnetic metals Cr, Fe and Co too low in energy beside many of their compounds, so one that has been made can seem unstable, most of all where that element is among its competing phases.", "r²SCAN can give a metal moments that are too large, or that the real one lacks, and can choose the wrong order."], "values": {"plasma_frequency_eV": 5.63, "rms_fermi_velocity_1e5_m_per_s": 6.6, "resistivity_times_mean_free_path_1e-16_ohm_m2": 10.9, "lowest_plasma_frequency_eV": 4.92, "highest_plasma_frequency_eV": 5.95, "resistivity_times_mean_free_path_along_best_axis_1e-16_ohm_m2": 9.44, "resistivity_times_mean_free_path_along_worst_axis_1e-16_ohm_m2": 16.1, "spin_polarisation_of_current_percent": 61}, "structure": {"cell": {"a": 4.041, "c": 18.087}, "sites": [["Fe", "6c", 0, 0, 0.1389], ["Fe", "6c", 0, 0, 0.4298], ["Ni", "3a", 0, 0, 0], ["Ge", "6c", 0, 0, 0.2758]], "relaxed_in": "r²SCAN", "starting_structure": "a calculated one from the Alexandria database"}, "ground_state": {"method": "r²SCAN", "program": "dft", "energy_above_hull_meV_per_atom": 66, "magnetic_order": "ferromagnetic"}, "notes_on_the_results": {"notes": ["The plasma frequency is 5.95 eV in the ab plane and 4.92 along c, with a root mean square of 5.63.", "The resistivity times λ is 9.44 × 10⁻¹⁶ Ω m² in the ab plane and 16.1 along c, with a harmonic mean of 10.9.", "The mean plasma frequency is 5.05 eV for the majority spin and 2.48 eV for the minority spin, which add in squares. In these sums the two spins have 0.18 and 0.16 states per eV and atom, with root-mean-square velocities of 8.13 and 4.25 × 10⁵ m/s. With one relaxation time, the current's spin polarisation is 61%, in favour of the majority spin."]}, "run_times": {"this_property": ["r²SCAN single point with band energies, 3 runs (7 atoms, 1,350 k-points, spin-polarised): from 15 s (bands at 98 k-points) to 21 s (bands at 320 k-points) on 16 vCPUs (AMD EPYC), summing to 51 s.", "BoltzTraP2, band interpolation and Boltzmann transport, 2 runs (7 atoms, 8 bands): 19 s (264 irreducible k-points) and 22 s (98 irreducible k-points) on 4 vCPUs (AMD EPYC).", "Together these used 16 vCPU-minutes."]}}